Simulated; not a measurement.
{"formula": "GdFe3", "space_group": "R-3m", "property": "electric field gradients and quadrupole couplings", "method": {"name": "r²SCAN", "program": "dft", "known_error": "In our tests on 74 crystals, none a known magnet or with a U, 83 quadrupole couplings lay typically 10% from the measured ones, but small ones can be far off, and in four salts with nearly degenerate d orbitals Fe's Mössbauer splittings were mostly 1.6 to 3 times too large."}, "notes": ["Spin–orbit coupling is left out, which can move the gradients at and beside Gd. In our tests it moved some heavy elements' by next to nothing, and Bi's in Bi₂Se₃ by over half.", "The gradients are those of the magnetic state, whose order, uneven filling of the orbitals or slight distortion can give a site a gradient or an asymmetry that the structure's symmetry forbids. An NQR line leaves out the hyperfine field of that order, which would split it.", "The remaining notes are on the crystal's structure and ground state.", "r²SCAN can give a metal moments that are too large, or that the real one lacks, and can choose the wrong order."], "caution": "Some of these results are doubtful; see the notes after them.", "structure": {"cell": {"a": 5.21, "c": 24.441}, "sites": [["Gd", "3a", 0, 0, 0], ["Gd", "6c", 0, 0, 0.1421], ["Fe", "3b", 0, 0, 0.5], ["Fe", "6c", 0, 0, 0.3323], ["Fe", "18h", 0.1684, 0.8316, 0.2533]], "relaxed_in": "r²SCAN", "starting_structure": "a measured one from the Crystallography Open Database"}, "values": {"sites": null}, "ground_state": {"method": "r²SCAN", "program": "dft", "energy_above_hull_meV_per_atom": 0, "magnetic_order": "ferrimagnetic"}, "notes_on_the_results": {"notes": ["The gradients are for atoms at rest. Vzz is the tensor's principal value of largest size, in 10²¹ V/m², and η its asymmetry. C_Q is the size of eQVzz/h, for ¹⁵⁵Gd, which has spin 3/2 and Q = +1270 mb (Stone, IAEA, INDC(NDS)-0833, 2021). A site's number counts its element's sites in the structure's order. None is given as a value, since a gradient at Gd didn't settle.", "At Gd1, Vzz = +13.2 along c and η = 0, so ¹⁵⁵Gd has C_Q = 405 MHz and its NQR line at 202 MHz.", "The gradient at Gd2 didn't settle, since its Vzz of about +0.17 changes by 0.07 on a coarser mesh of k-points.", "Vzz at other sites: Fe1 −5.83, Fe2 −7.02, Fe3 −5.97.", "At another element's site that isn't called unsure, a coarser mesh of k-points may change the gradient by up to a quarter, or by 0.04 × 10²¹ V/m² where it is small.", "The remaining notes are on the crystal's structure and ground state.", "Learned potentials relaxed some other structures of this formula and put them higher, and DFT didn't calculate them, so one may still be lower."]}, "run_times": {"this_property": ["r²SCAN single point with electric field gradients, 2 runs (12 atoms, spin-polarised): 36 s (500 k-points) and 79 s (1,323 k-points) on 16 vCPUs (AMD EPYC)."]}}